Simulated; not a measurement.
{"material": "amorphous W₅₈Al₂₁Zr₂₁", "nominal_atomic_percent": {"Al": 21.0, "W": 58.0, "Zr": 21.0}, "how_its_cells_were_made": "The learned potential PET-MAD-S 1.6 cooled 6 melts of about 100 atoms (starting temperature 3100 to 3300 K) at 34 to 36 K/ps, with its pressure corrected to DFT's, to 45% of their starting temperature, and then to 300 K in a few ps. VASP, in r²SCAN at one k-point, without spin, then relaxed each glass's atoms and volume at 0 K. So fast a quench leaves more disorder than a real glass has, and the composition may really crystallise or unmix.", "cell": "Number 4 of 6. One cell's values scatter about the glass's.", "atoms_in_the_cell": {"Al": 22, "W": 60, "Zr": 22}, "structure": {"method": "A learned potential's quench, relaxed in r²SCAN by VASP.", "cubic_cell_side_angstrom": 12.247, "positions_angstrom": {"Al": [[4.27, 12.04, 4.22], [4.88, 2.12, 10.02], [6.0, 8.29, 7.11], [3.3, 7.75, 7.98], [10.95, 6.34, 7.19], [9.6, 10.59, 3.99], [4.49, 0.66, 12.0], [3.74, 10.58, 11.56], [6.9, 1.4, 3.79], [8.61, 5.43, 5.84], [1.71, 8.69, 4.84], [4.04, 4.14, 2.42], [7.65, 6.38, 1.78], [12.18, 1.47, 7.53], [8.8, 11.57, 8.78], [11.22, 11.88, 9.75], [2.69, 12.01, 1.43], [6.54, 10.89, 7.6], [2.09, 1.12, 3.76], [11.11, 10.7, 6.11], [8.55, 8.36, 3.29], [8.39, 3.82, 8.31]], "W": [[9.05, 3.12, 4.46], [9.96, 2.85, 12.16], [2.31, 9.58, 9.55], [6.9, 1.42, 8.39], [0.33, 4.22, 7.97], [1.38, 4.73, 10.41], [11.56, 4.77, 4.82], [0.78, 6.95, 9.04], [3.89, 4.53, 10.46], [6.86, 3.18, 6.13], [10.24, 7.38, 10.63], [2.83, 0.9, 6.48], [7.91, 7.76, 11.66], [12.14, 9.47, 10.51], [5.65, 3.09, 0.06], [2.18, 2.41, 8.87], [1.29, 3.48, 2.8], [3.38, 8.29, 0.69], [6.09, 8.46, 2.03], [10.77, 3.47, 2.46], [9.31, 0.39, 11.55], [6.11, 4.29, 9.24], [1.87, 5.86, 3.86], [3.98, 7.45, 5.47], [7.68, 2.5, 10.7], [4.16, 4.93, 5.28], [11.21, 11.23, 0.27], [9.97, 5.6, 0.5], [1.33, 11.36, 5.53], [0.27, 6.8, 11.82], [9.48, 10.02, 10.97], [5.33, 11.13, 1.65], [3.2, 5.16, 8.05], [1.19, 11.49, 8.28], [1.31, 7.98, 2.26], [4.71, 1.54, 2.18], [4.92, 9.4, 9.34], [9.53, 5.81, 3.41], [6.52, 4.59, 3.93], [7.92, 5.12, 11.17], [10.39, 3.28, 6.72], [5.66, 8.89, 11.76], [3.15, 7.07, 10.6], [0.04, 4.01, 0.3], [5.59, 6.87, 9.59], [1.39, 6.41, 6.42], [6.49, 7.18, 4.5], [5.64, 0.64, 6.25], [4.45, 2.88, 7.5], [4.45, 2.44, 4.67], [4.24, 6.82, 2.93], [11.99, 5.88, 2.24], [9.8, 1.79, 9.1], [2.35, 5.62, 0.87], [1.24, 9.91, 0.45], [7.61, 9.11, 9.35], [6.09, 5.64, 6.86], [7.0, 0.97, 0.86], [12.1, 2.23, 10.41], [0.88, 9.0, 7.29]], "Zr": [[8.26, 6.59, 8.58], [7.91, 3.59, 1.69], [5.35, 6.02, 0.27], [1.55, 0.03, 10.96], [3.71, 10.22, 6.49], [4.06, 12.11, 8.91], [8.17, 10.53, 1.26], [8.64, 8.5, 6.12], [10.7, 8.48, 1.25], [10.68, 4.71, 9.92], [6.57, 10.35, 4.43], [10.5, 9.09, 8.32], [9.53, 0.86, 2.43], [11.37, 7.86, 4.6], [0.19, 10.75, 3.09], [11.65, 1.42, 4.59], [3.48, 9.66, 3.1], [6.61, 11.55, 10.67], [2.6, 2.69, 0.05], [0.17, 1.23, 1.34], [8.72, 0.57, 6.02], [1.71, 3.4, 5.8]]}}, "density": {"method": "The volume that VASP's r²SCAN gave after the learned potential's quench.", "known_error": "Against 31 measured amorphous metals it was 3% high on average, and its root-mean-square error in a change was 9%.", "g_per_cm3": 12.3}, "resistivity": {"method": "Calculated by the Kubo–Greenwood formula, in r²SCAN without spin, by our plane-wave PAW DFT code, at 500 eV on a shifted 3×3×3 mesh. The formula's delta function is broadened to a half-width of 0.1 eV at 1/e of its height. The conductivity is averaged over the axes. The structure is VASP's relaxed one, with no thermal motion, so the temperature enters only by the Fermi function. Spin–orbit coupling, localisation beyond the cell, and a real sample's impurities, voids and surfaces are left out.", "known_error": "It narrowly missed our bar on 93 measured amorphous metals with under 40% of Mn, Fe and Co. It was about 10% low on average, and the root-mean-square error of the logarithm was 26% (32% among films), against 53% for one constant. By a split made afterwards, the 71 that are based on transition metals give 21% against 28%, with 83% of clearly different pairs in the right order, where our bar is 85%. All ten that measure over 300 µΩ cm came out at 0.4 to 0.7 of that. Only one of the 93 held nitrogen, and none was a boride or phosphide of an early transition metal.", "cautions": ["Some of these results are doubtful; see the notes after them."], "at_300_k_microohm_cm": 174.0, "at_other_broadenings_microohm_cm": {"0.05 eV": 193.0, "0.2 eV": 168.0, "0.4 eV": 163.0}, "notes_on_the_results": {"cautions": ["In this cell, the program found no broadening at which the conductivity is level at 300 K.", "Among the checked alloys that were calculated at 100 to 200 µΩ cm, one constant did as well as this method (22%), so a small difference from another such alloy may not be real."]}}, "density_of_states": {"method": "Our sums over the same levels, in r²SCAN without spin, by our plane-wave PAW DFT code, each broadened by exp(−x²/s²) with s = 0.15 eV, and counting both spins.", "known_error": "It wasn't checked against measurements. A measured Sommerfeld coefficient is larger than the bare one, by the electrons' coupling to vibrations and spins.", "at_the_fermi_level_per_ev_and_atom": 0.67}, "run_times": ["r²SCAN ground state and Kubo–Greenwood sums in our DFT code (104 atoms): 295 s on 16 vCPUs (AMD EPYC)."]}